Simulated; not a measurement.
{"formula": "GdTa3O9", "space_group": "C2/m", "property": "electronic permittivity and Born charges", "method": {"name": "HSE06 perturbation theory, with the ions held, on the structure from r²SCAN, in its magnetic order", "program": "dft", "known_error": "In our tests of HSE06 on 15 magnetic insulators, beside four in which it gave no value or didn't finish, the electronic permittivity was typically 6% from the measured one, and no crystal's mean error was much over 10%, except in two compounds of Eu, whose values were 20 and 51% too high."}, "notes": ["The indices and the reflectance, at normal incidence, hold well below the gap and above the vibrations, and the polarisability is by Clausius and Mossotti's relation. A single permittivity is a mean over directions, and the single index and the reflectance follow from the mean electronic permittivity. The principal indices are listed lowest first, and the birefringence is their spread.", "Tensors have x along a and y in the plane of a and b, and a Born tensor is that of the atom at its site's listed position, with a row for each direction of the field. An element's sites are numbered in the structure's order.", "The structure's stability wasn't tested in HSE06.", "The values leave out spin–orbit coupling.", "The remaining notes are on the crystal's structure and ground state.", "The gap in r²SCAN is typically 20 to 30% too narrow, by our tests.", "r²SCAN can choose the wrong magnetic order, or give one to a crystal that really has none."], "caution": "Some of these results are doubtful; see the notes after them.", "structure": {"cell": {"a": 12.458, "b": 7.551, "c": 6.496, "beta": 94.52}, "sites": [["Gd", "4i", 0.2324, 0, 0.5532], ["Ta", "4e", 0.25, 0.25, 0], ["Ta", "8j", 0.034, 0.2478, 0.2634], ["O", "4i", 0.0417, 0, 0.211], ["O", "4i", 0.2274, 0, 0.9182], ["O", "4i", 0.4265, 0, 0.689], ["O", "8j", 0.0901, 0.214, 0.5697], ["O", "8j", 0.0917, 0.2895, 0.953], ["O", "8j", 0.2086, 0.2129, 0.2823]], "relaxed_in": "r²SCAN", "starting_structure": "a calculated one from the Alexandria database"}, "values": {"electronic_permittivity": 4.81, "refractive_index": 2.19, "principal_refractive_indices": [2.124, 2.205, 2.245], "birefringence": 0.121, "reflectance_below_the_gap": 0.139, "electronic_polarisability_Å3_per_formula_unit": 20.3, "electronic_permittivity_tensor": [[4.68, 0, -0.17], [0, 5.04, 0], [-0.17, 0, 4.69]], "born_charges_e": [{"site": "Gd", "mean": 4.22, "tensor": [[4.18, 0, 0.6], [0, 4.19, 0], [0.56, 0, 4.3]]}, {"site": "Ta1", "mean": 7.33, "tensor": [[8.11, -0.24, -1.52], [1.08, 7.4, 1.12], [-0.55, 0.43, 6.49]]}, {"site": "Ta2", "mean": 6.68, "tensor": [[5.6, 0.27, -0.23], [0.62, 7.98, 0.52], [-0.56, -0.49, 6.46]]}, {"site": "O1", "mean": -2.99, "tensor": [[-1.24, 0, 0.01], [0, -6.4, 0], [0.11, 0, -1.32]]}, {"site": "O2", "mean": -2.96, "tensor": [[-1.36, 0, 0.02], [0, -5.38, 0], [-0.04, 0, -2.13]]}, {"site": "O3", "mean": -3.06, "tensor": [[-1.87, 0, -0.27], [0, -5.92, 0], [-0.16, 0, -1.39]]}, {"site": "O4", "mean": -2.42, "tensor": [[-2.55, 0.52, 0.56], [0.33, -1.58, 0.12], [0.71, -0.02, -3.14]]}, {"site": "O5", "mean": -2.78, "tensor": [[-4.14, 0.05, -0.49], [-0.23, -1.31, -0.14], [-0.88, -0.03, -2.9]]}, {"site": "O6", "mean": -2.75, "tensor": [[-2.82, -0.09, 0.75], [-0.34, -2.04, 0.37], [0.77, 0.33, -3.38]]}]}, "ground_state": {"method": "r²SCAN", "program": "dft", "energy_above_hull_meV_per_atom": 14, "magnetic_order": "antiferromagnetic"}, "notes_on_the_results": {"notes": ["Those differ slightly, which adds to the error of any difference between the runs, and can by itself fail a check.", "The field's first k-mesh was too coarse, so HSE06's response is from a finer one.", "The remaining notes are on the crystal's structure and ground state.", "The crystal lies 14 meV per atom above another structure of this formula, one from the Materials Project in space group P2_1/m."]}, "run_times": {"this_property": ["HSE06 single point (26 atoms, 9 k-points, spin-polarised): 38 s on 16 vCPUs (AMD EPYC).", "HSE06 DFPT permittivity and Born charges with their ground state (26 atoms, 9 k-points, spin-polarised): 21 min on 16 vCPUs (AMD EPYC).", "PBEsol single point (26 atoms, 30 k-points, spin-polarised): 32 s on 4 vCPUs (AMD EPYC).", "PBEsol single point (26 atoms, 120 k-points, spin-polarised): 27 s on 16 vCPUs (AMD EPYC).", "PBEsol single point with band energies, 2 runs (26 atoms, 120 k-points, spin-polarised): 32 s (bands at 21 k-points) and 46 s (bands at 78 k-points) on 16 vCPUs (AMD EPYC).", "PBEsol DFPT permittivity and Born charges with their ground state (26 atoms, 9 k-points, spin-polarised): 67 s on 16 vCPUs (AMD EPYC).", "PBEsol DFPT permittivity and Born charges with their ground state (26 atoms, 50 k-points, further k-points of its own for the field's response, spin-polarised): 95 s on 16 vCPUs (AMD EPYC).", "HSE06 DFPT permittivity and Born charges with their ground state (26 atoms, 36 k-points, further k-points of its own for the field's response, spin-polarised): 9.1 min on 32 vCPUs (AMD EPYC).", "Together these used 12 vCPU-hours."]}}